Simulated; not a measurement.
{"material": "amorphous Ti₀.₈Y₀.₂O₁.₉ on Si", "family": "amorphous insulators on silicon, germanium and other cubic channels", "design": {"channel": "Si", "host": "Ti", "guest": "Y", "share": 0.2, "nitrogen": 0}, "what": "one cell of amorphous Ti₀.₈Y₀.₂O₁.₉", "formula": "Ti32Y8O76", "method": "Quenched from the melt with the learned potential PET-MAD, which also gave the vibrations, and relaxed with its cell in r²SCAN (our DFT code). The gap with vibrations is from one snapshot, so its difference from the gap at rest is noisy. A gap is at Γ. It passes over one filled level for every 20 anions, and up to as many empty ones that are spread over fewer than ten atoms. The number of empty levels that are passed over is 0 in r²SCAN, 0 in HSE06, and in dielectric-dependent PBE0 0 at rest and 2 in the snapshot. So those four gaps may not all end on the same level. With no empty level passed over in each, and the same filled ones, the gaps would be 3.34, 4.54, 4.89 and 4.40 eV. Our DFT code is version 0.2.0, and VASP is version 6.6.1, in our patched build r10. PET-MAD gives forces in two ways, as the gradient of its energy and by a quicker direct prediction, which needn't agree with it. This cell was quenched with the gradient, and the glasses in the method's own check against measurements with the direct forces. The optical permittivity is from r²SCAN in VASP.", "check_against_measurements": {"summary": "This method failed its check, against internal photoemission from one group on 12 channels and photoemission from seven groups on silicon. Between channels, a change in the insulator's conduction edge over the channel's valence edge was 0.68 eV off (root mean square), where 0.5 was allowed and predicting no change gives 0.70. A change of insulator was 0.69 eV off for electrons, against 0.64, and 0.87 for holes, against 0.92. Without silica, both were about twice as far off as predicting no change. Against internal photoemission, the conduction edges of insulators other than silica lay 0.5 eV too low on silicon, on average, and 0.5 eV too high on germanium. Barriers for holes were 0.7 eV too high on average, and Al₂O₃'s and HfO₂'s on silicon 0.9 to 2.3 eV too high. Nine of the alloy channels weren't compared, SiGe among them. The channel's gap, which the barrier for electrons subtracts, is unchecked, as are the density, the permittivity and the bonds.", "properties": {}}, "caveats": ["By our own rule, a cell is partly crystallised if its cations' strongest Bragg peak is over half a perfect crystal's. Glassy ones have 0.15 to 0.4 of it, and some lie between.", "The hybrid's gaps of these glasses can miss those of real films by about 2 eV either way. Silica's is 9.9 eV against a measured 8.9 (Afanas'ev and Stesmans, 2000)."], "quench_ps": 14.7, "partly_crystallised": false, "density_g_cm3": 4.004, "optical_permittivity_zz": 4.85, "gap_ev": {"r2scan": 3.342, "hse06": 4.544, "dielectric_dependent_pbe0": 4.887, "dielectric_dependent_pbe0_with_vibrations": 4.587}, "cations": {"Ti": {"anions_around": 5.625, "median_bond_angstrom": 1.921}, "Y": {"anions_around": 7.125, "median_bond_angstrom": 2.348}}, "largest_force_left_ev_angstrom": 0.036, "structure_from_learned_potential": {"lattice_angstrom": [[11.27, 0.0, 0.0], [0.0, 11.27, 0.0], [0.0, 0.0, 11.27]], "sites_fractional": [["O", 0.7937, 0.3327, 0.4306], ["Ti", 0.2915, 0.077, 0.514], ["O", 0.0346, 0.5194, 0.8388], ["O", 0.4538, 0.2939, 0.8886], ["Ti", 0.2848, 0.3152, 0.9815], ["O", 0.9573, 0.177, 0.0479], ["Y", 0.8825, 0.7904, 0.5173], ["O", 0.2196, 0.7171, 0.0005], ["Ti", 0.3602, 0.6445, 0.0011], ["O", 0.3056, 0.9, 0.8559], ["O", 0.3009, 0.1775, 0.6926], ["Ti", 0.2918, 0.3313, 0.3923], ["O", 0.3717, 0.1883, 0.3329], ["Y", 0.0062, 0.2888, 0.4651], ["O", 0.3205, 0.9866, 0.1641], ["O", 0.5268, 0.6564, 0.6535], ["Ti", 0.5823, 0.9595, 0.4761], ["Ti", 0.5816, 0.095, 0.689], ["O", 0.0822, 0.3748, 0.6504], ["Y", 0.6959, 0.9902, 0.1878], ["O", 0.1453, 0.3494, 0.3282], ["O", 0.6825, 0.1829, 0.9434], ["O", 0.7119, 0.3815, 0.0933], ["O", 0.2374, 0.9767, 0.4021], ["O", 0.543, 0.0524, 0.0814], ["Y", 0.7079, 0.6104, 0.6992], ["O", 0.1639, 0.3626, 0.0772], ["O", 0.892, 0.9829, 0.1793], ["Ti", 0.0358, 0.0996, 0.9161], ["O", 0.6668, 0.1411, 0.5128], ["O", 0.6473, 0.6046, 0.0563], ["Ti", 0.1051, 0.8897, 0.6396], ["O", 0.2548, 0.9617, 0.6298], ["O", 0.7487, 0.9343, 0.4524], ["O", 0.5532, 0.0531, 0.3152], ["O", 0.4718, 0.771, 0.9816], ["O", 0.4105, 0.6287, 0.1594], ["Ti", 0.4239, 0.0973, 0.1927], ["Y", 0.1056, 0.5753, 0.533], ["O", 0.2874, 0.6314, 0.4562], ["O", 0.4045, 0.422, 0.6914], ["Ti", 0.9721, 0.6631, 0.803], ["Ti", 0.9613, 0.1275, 0.2152], ["O", 0.7462, 0.8914, 0.0074], ["Ti", 0.9718, 0.3805, 0.7799], ["Ti", 0.5312, 0.2094, 0.4129], ["Y", 0.466, 0.7975, 0.77], ["O", 0.2585, 0.4287, 0.529], ["O", 0.4584, 0.0883, 0.5316], ["O", 0.5989, 0.8159, 0.1789], ["O", 0.904, 0.9922, 0.9049], ["Ti", 0.8003, 0.2518, 0.0246], ["O", 0.3984, 0.2181, 0.0814], ["O", 0.1169, 0.7684, 0.7556], ["Ti", 0.2694, 0.0531, 0.8016], ["Ti", 0.8008, 0.527, 0.4351], ["O", 0.3144, 0.7816, 0.2751], ["O", 0.6469, 0.7891, 0.8429], ["O", 0.8198, 0.6091, 0.8734], ["O", 0.5597, 0.925, 0.6325], ["Ti", 0.2877, 0.6129, 0.2998], ["Ti", 0.0661, 0.4214, 0.1928], ["O", 0.1043, 0.0737, 0.2345], ["Ti", 0.5211, 0.1618, 0.954], ["Ti", 0.6289, 0.7625, 0.0174], ["O", 0.7711, 0.1796, 0.1826], ["O", 0.0035, 0.2241, 0.824], ["O", 0.6199, 0.4829, 0.848], ["O", 0.9947, 0.7697, 0.9368], ["O", 0.9173, 0.12, 0.3881], ["O", 0.1343, 0.5747, 0.2678], ["O", 0.847, 0.8056, 0.7294], ["O", 0.6652, 0.4585, 0.5535], ["Ti", 0.8435, 0.0704, 0.5209], ["Ti", 0.4809, 0.7587, 0.2796], ["O", 0.0858, 0.7807, 0.5265], ["O", 0.87, 0.7508, 0.1311], ["O", 0.5959, 0.3015, 0.2894], ["O", 0.8565, 0.3748, 0.9286], ["O", 0.2395, 0.3714, 0.8348], ["Ti", 0.2533, 0.3339, 0.6742], ["O", 0.9422, 0.3121, 0.2423], ["Ti", 0.1531, 0.8393, 0.9145], ["Ti", 0.7621, 0.3304, 0.2716], ["O", 0.4816, 0.0649, 0.8222], ["Ti", 0.4533, 0.4566, 0.8393], ["O", 0.7256, 0.0329, 0.7346], ["Ti", 0.1951, 0.9262, 0.2544], ["O", 0.7457, 0.6581, 0.5143], ["O", 0.9621, 0.9702, 0.5832], ["O", 0.2206, 0.1486, 0.9254], ["O", 0.3589, 0.4512, 0.3004], ["Ti", 0.9299, 0.8785, 0.0508], ["O", 0.3921, 0.6142, 0.8409], ["O", 0.5036, 0.8405, 0.4168], ["Ti", 0.7342, 0.3158, 0.6052], ["O", 0.9632, 0.5298, 0.1389], ["O", 0.5183, 0.6168, 0.3476], ["O", 0.8316, 0.4114, 0.6999], ["O", 0.0919, 0.9503, 0.0215], ["Y", 0.4583, 0.5308, 0.5258], ["O", 0.1102, 0.9986, 0.7935], ["O", 0.1979, 0.2086, 0.4995], ["Ti", 0.7406, 0.4986, 0.9589], ["O", 0.9499, 0.6295, 0.6461], ["O", 0.7345, 0.4972, 0.2888], ["Ti", 0.982, 0.6772, 0.2218], ["O", 0.9094, 0.6697, 0.3627], ["O", 0.621, 0.2519, 0.7025], ["O", 0.459, 0.3283, 0.4829], ["Y", 0.5402, 0.4823, 0.1974], ["O", 0.8745, 0.2073, 0.6019], ["O", 0.9594, 0.4764, 0.4559], ["Ti", 0.7763, 0.9093, 0.8271], ["O", 0.0772, 0.8157, 0.2234], ["O", 0.3837, 0.4655, 0.0058]]}, "structure_after_r2scan": {"lattice_angstrom": [[10.773, -0.014, -0.125], [-0.014, 11.459, 0.052], [-0.125, 0.052, 11.622]], "sites_fractional": [["O", 0.8076, 0.3433, 0.4296], ["Ti", 0.2529, 0.0497, 0.4995], ["O", 0.0527, 0.5055, 0.8733], ["O", 0.4721, 0.3035, 0.894], ["Ti", 0.3033, 0.3336, 0.9901], ["O", 0.964, 0.174, 0.0518], ["Y", 0.8832, 0.8071, 0.4555], ["O", 0.2486, 0.7338, 0.0057], ["Ti", 0.3883, 0.6521, 0.0021], ["O", 0.3213, 0.9022, 0.8464], ["O", 0.2889, 0.1818, 0.6858], ["Ti", 0.2787, 0.3261, 0.386], ["O", 0.3626, 0.2045, 0.3067], ["Y", 0.0161, 0.3059, 0.4854], ["O", 0.3315, 0.9684, 0.1759], ["O", 0.5295, 0.6501, 0.6508], ["Ti", 0.5649, 0.9695, 0.4704], ["Ti", 0.5924, 0.0954, 0.693], ["O", 0.082, 0.3795, 0.675], ["Y", 0.6918, 0.9966, 0.1943], ["O", 0.1244, 0.3548, 0.3205], ["O", 0.6895, 0.1791, 0.949], ["O", 0.7004, 0.3766, 0.0957], ["O", 0.1989, 0.9458, 0.3925], ["O", 0.5389, 0.0543, 0.0795], ["Y", 0.7274, 0.6083, 0.7022], ["O", 0.1669, 0.3654, 0.0754], ["O", 0.8935, 0.9841, 0.1801], ["Ti", 0.0512, 0.1002, 0.9269], ["O", 0.6488, 0.1352, 0.5099], ["O", 0.6538, 0.5929, 0.071], ["Ti", 0.0641, 0.8747, 0.6655], ["O", 0.2178, 0.9658, 0.6324], ["O", 0.7402, 0.95, 0.4203], ["O", 0.544, 0.0597, 0.3052], ["O", 0.5139, 0.7596, 0.9687], ["O", 0.4164, 0.6344, 0.1608], ["Ti", 0.419, 0.0977, 0.1879], ["Y", 0.1076, 0.5788, 0.5817], ["O", 0.2711, 0.6126, 0.4629], ["O", 0.4047, 0.4301, 0.6844], ["Ti", 0.992, 0.6473, 0.8402], ["Ti", 0.9634, 0.1316, 0.2137], ["O", 0.7422, 0.8862, 0.9925], ["Ti", 0.9732, 0.3766, 0.8042], ["Ti", 0.5154, 0.2079, 0.405], ["Y", 0.4824, 0.7879, 0.7665], ["O", 0.2281, 0.3995, 0.526], ["O", 0.421, 0.0748, 0.4896], ["O", 0.6045, 0.8144, 0.1904], ["O", 0.9108, 0.9941, 0.9263], ["Ti", 0.8011, 0.2543, 0.0385], ["O", 0.3962, 0.2198, 0.0745], ["O", 0.1303, 0.7548, 0.7741], ["Ti", 0.271, 0.05, 0.7892], ["Ti", 0.8041, 0.5341, 0.4351], ["O", 0.3005, 0.7671, 0.2822], ["O", 0.6818, 0.7909, 0.7876], ["O", 0.8248, 0.6138, 0.8926], ["O", 0.5486, 0.944, 0.6263], ["Ti", 0.2772, 0.605, 0.3093], ["Ti", 0.0614, 0.4247, 0.1795], ["O", 0.1137, 0.0732, 0.2262], ["Ti", 0.5212, 0.1627, 0.9528], ["Ti", 0.6654, 0.7549, 0.0566], ["O", 0.7662, 0.1776, 0.1869], ["O", 0.006, 0.2233, 0.8352], ["O", 0.6232, 0.4914, 0.851], ["O", 0.007, 0.7695, 0.9574], ["O", 0.9213, 0.1404, 0.3778], ["O", 0.125, 0.5748, 0.2435], ["O", 0.9111, 0.8491, 0.7382], ["O", 0.6737, 0.4683, 0.549], ["Ti", 0.8401, 0.079, 0.4982], ["Ti", 0.4735, 0.7551, 0.2836], ["O", 0.0588, 0.7675, 0.55], ["O", 0.8414, 0.7517, 0.1213], ["O", 0.5927, 0.3006, 0.2944], ["O", 0.8583, 0.3747, 0.9405], ["O", 0.2609, 0.3773, 0.8409], ["Ti", 0.2578, 0.335, 0.6835], ["O", 0.9283, 0.3199, 0.2104], ["Ti", 0.1698, 0.8452, 0.9181], ["Ti", 0.7629, 0.333, 0.2759], ["O", 0.4824, 0.0779, 0.8171], ["Ti", 0.4522, 0.4597, 0.8342], ["O", 0.7367, 0.0393, 0.7425], ["Ti", 0.1834, 0.9205, 0.2397], ["O", 0.7728, 0.6682, 0.5204], ["O", 0.9503, 0.9726, 0.5546], ["O", 0.2293, 0.1384, 0.9144], ["O", 0.3512, 0.4515, 0.3018], ["Ti", 0.9362, 0.8842, 0.0525], ["O", 0.3892, 0.6114, 0.8435], ["O", 0.4971, 0.8434, 0.4126], ["Ti", 0.7396, 0.3211, 0.6053], ["O", 0.9443, 0.5299, 0.1186], ["O", 0.5097, 0.6188, 0.3544], ["O", 0.8304, 0.4025, 0.712], ["O", 0.1104, 0.9508, 0.0306], ["Y", 0.4662, 0.5275, 0.5246], ["O", 0.1058, 0.9878, 0.8088], ["O", 0.1792, 0.186, 0.4681], ["Ti", 0.743, 0.4981, 0.9697], ["O", 0.9443, 0.6138, 0.6964], ["O", 0.7288, 0.4938, 0.2911], ["Ti", 0.9662, 0.6678, 0.1989], ["O", 0.8937, 0.6607, 0.3354], ["O", 0.6208, 0.2551, 0.6904], ["O", 0.4462, 0.3237, 0.4797], ["Y", 0.5362, 0.4787, 0.1976], ["O", 0.8711, 0.2071, 0.5924], ["O", 0.9657, 0.4979, 0.4792], ["Ti", 0.7912, 0.9099, 0.8242], ["O", 0.0567, 0.8118, 0.2036], ["O", 0.3994, 0.4704, 0.0146]]}, "run_times": ["r²SCAN and HSE06 on the channel's crystal in our DFT code (8 atoms): 26 s on 16 vCPUs (Intel Xeon).", "melt and quench of the insulator on the channel with PET-MAD, 10 runs (220 atoms): 1,236 to 2,366 s each on 16 vCPUs (AMD EPYC).", "r²SCAN relaxation of the stack in our DFT code, 10 runs (220 atoms): 119 to 293 s each on 16 vCPUs (AMD EPYC, Intel Xeon).", "melt, quench and vibrations of the glass with PET-MAD, on its energy's gradient, 6 runs (116 atoms): 3,520 to 4,761 s each on 4 vCPUs (AMD EPYC).", "r²SCAN relaxation of the glass in our DFT code, 6 runs (116 atoms): 169 to 1,050 s each on 16 vCPUs (AMD EPYC, Intel Xeon).", "levels of the glass in our DFT code, once with HSE06 and twice with dielectric-dependent PBE0, 6 runs (116 atoms): 367 to 795 s each on 16 vCPUs (AMD EPYC, Intel Xeon)."]}